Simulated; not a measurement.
{"title": "On bare monoclinic HfO₂(-111), GeF₄ hands one F to one Hf atom, while the rest of it bonds to an O atom", "sort": "barrier of a ligand's transfer to an oxide", "process": "A model of a step in thermal atomic layer etching. Materials and reagents are varied systematically, so this pair needn't be a known or workable etch.", "equation": "O* + GeF₄ → O–GeF₃* + F*", "notation": "A star marks what is bound to the surface. Each gas is the one written molecule, though some would condense or form dimers, as those of Al and Ga do strongly.", "surface": "bare monoclinic HfO₂(-111). The reacting atom is one of the top Hf atoms, chosen for its low coordination. It starts with 6 O as neighbours. Only paths that hand the ligand to that atom were searched.", "series": [{"series": "On oxides, GeF₄ hands one F to a metal atom, while the rest of it bonds to an O atom", "what_changes": "the surface", "here": "bare monoclinic HfO₂(-111)"}, {"series": "On bare monoclinic HfO₂(-111), a reagent hands one F to one Hf atom, while the rest of it bonds to an O atom", "what_changes": "the reagent", "here": "GeF₄"}, {"series": "On bare monoclinic HfO₂(-111), MF₄ hands one F to one Hf atom, while the rest of it bonds to an O atom", "what_changes": "the central atom M", "here": "Ge"}], "method": {"slab": "The slab was cut from the bulk crystal, with 3 trilayers, of which the lowest is held. Its back is bare and relaxed. For this record DFT relaxed all but the 36 held atoms of the slab's 108 (Hf₃₆O₇₂), in a periodic cell of 11.87 by 12.09 Å at 114° (1.31 nm²) that is 25 Å high.", "dft": "Plane-wave PAW DFT, with a cutoff of 570 eV (around which the plane waves fade out), the Γ point alone, Gaussian smearing of 0.02 eV and a dipole correction. Each gas is one molecule in a box, at the same cutoff. Structures were converged on r²SCAN+rVV10's own forces, to 0.03 eV/Å unless a doubt says otherwise, by our optimiser, in which a learned potential only chooses the next point. Each energy is then a single point with a search for lower electronic states, magnetic ones included. The values in HSE06-D3(BJ), rev-vdW-DF2, RPBE and ωB97M-V are such single points on r²SCAN+rVV10's structures, and not those methods' own minima or saddles. RPBE has no dispersion term, so can put a state that dispersion binds, as it does a large adsorbed molecule, far too high.", "search": "Paths were searched with the potential PET-MAD (PET-MAD-S 1.6, learned from r²SCAN without spin), with D3(BJ) added. From 32 choices of reacting atoms it relaxed 219 poses with the bonds half made, tried to climb from 32 of them to saddles, and drove the bonds from 20 other starts, and found 25 paths, repeats included. The choices were of these sorts: Ge goes to a bridging O of the same Hf atom; Ge goes to a bridging O that isn't bonded to that Hf atom. 3 of the lowest paths were then tried in DFT. The record gives one that runs downhill from the gas if there is one, and otherwise the lowest, preferring those without side reactions. Each saddle has a negative curvature in DFT, and was followed down on both sides. A lower path, or another reaction altogether, may exist. The chosen path began with the reagent's centre already on the anion, so DFT also sought the way there, by drawing that bond apart.", "zero_point_terms": "They are harmonic, from the vibrations of 13 atoms at and around the reacting bonds, with all the others held.", "warnings": "The optimiser's points go through the program's interface for dynamics, which can warn of a trajectory's energy whenever the search jumps to an unrelated structure. A real change of electronic state at a given structure shows against its single point, and is then listed as a doubt."}, "known_errors": ["This sort of step hasn't been checked against measurements on surfaces.", "A search with twice the effort and another seed led DFT to a highest saddle or a product over 0.1 eV lower in 8 of 28 repeated cases (by up to 1.19 eV), and to another sort of outcome in 3. On bare oxides alone, it found a lower one in 4 of 7. A finer k-mesh changed 14 cases' energies by 0.003 eV on average (0.4% of their mean size), and by at most 0.01.", "Molecules and crystals passed our check of the changes between like cases, against measured or tabulated enthalpies, which include the vibrations that these energies lack. r²SCAN+rVV10's mean errors, with their shares of the enthalpies' mean size, were 0.17 eV (5%) for 19 sublimations of halides, 0.10 eV (9%) for 13 gaseous dimers and adducts, 0.31 eV (33%) for 9 gas reactions that each exchange two to four F for Cl (half of it from InF₃ alone) and 0.33 eV (35%) for 4 reactions that form gaseous acetylacetonates. In the first two groups its values mostly lie above the enthalpies. On r²SCAN+rVV10's structures the four shares were 4, 8, 50 and 52% in HSE06-D3(BJ); 11, 10, 39 and 46% in rev-vdW-DF2; 43, 42, 41 and 53% in RPBE; 4, 5, 35 and 24% in ωB97M-V.", "Energies are electronic ones, extrapolated to no smearing, with no zero-point, thermal or entropy terms and no spin–orbit coupling. They hold for this slab and coverage, and the slab's size wasn't varied for this case.", "Products in which the halogen has also taken the site of one of the surface's O weren't sought, so the series leave out the few that turned up. "], "doubts": ["Some of these results are doubtful; see the notes after them."], "reacting_bonds": {"site_and_mechanism": "Ge goes to a bridging O of the same Hf atom", "bonds_to_form": ["F111–Hf99", "Ge109–O106"], "bonds_to_break": ["Ge109–F111"], "bonds_free_to_break_or_stay": ["O106–Hf99"]}, "outcome": "One saddle was found on the path.", "values": [{"quantity": "barrier, for a later part of the step", "definition": "The energy of the saddle less that of the adsorbed complex. The path itself starts 0.11 eV above the latter, and no barrier between those two was calculated.", "eV": {"r²SCAN+rVV10": 0.16, "HSE06-D3(BJ)": 0.05, "rev-vdW-DF2": 0.0, "RPBE": -0.35, "ωB97M-V": 0.09}, "agreement": "The slab's 4 methods with dispersion span 0.16 eV, or 100% of r²SCAN+rVV10's value. RPBE, without dispersion, has the opposite sign to r²SCAN+rVV10.", "zero_point_term_to_add_eV": {"r²SCAN+rVV10": -0.03}}, {"quantity": "saddle's energy from the gas, for a later part of the step", "definition": "The energy of the saddle less that of the reactants apart. It's negative where the saddle lies below the gas's level.", "eV": {"r²SCAN+rVV10": -2.73, "HSE06-D3(BJ)": -2.62, "rev-vdW-DF2": -2.26, "RPBE": -1.15, "ωB97M-V": -2.76}, "agreement": "The slab's 4 methods with dispersion agree on the sign, and span 0.50 eV, or 18% of r²SCAN+rVV10's value. RPBE, without dispersion, has the same sign as r²SCAN+rVV10.", "zero_point_term_to_add_eV": {"r²SCAN+rVV10": 0.04}}, {"quantity": "reverse barrier, for a part of the step", "definition": "The energy of the saddle less that of the path's end.", "eV": {"r²SCAN+rVV10": 0.0, "HSE06-D3(BJ)": 0.0, "rev-vdW-DF2": 0.0, "RPBE": -0.02, "ωB97M-V": 0.0}, "agreement": "The slab's 4 methods with dispersion span 0.00 eV.", "zero_point_term_to_add_eV": {"r²SCAN+rVV10": 0.0}}, {"quantity": "largest rise, for a later part of the step", "definition": "Each method's own largest rise from one state to a later one, between the reactants and the products, among the states that it calculated. In r²SCAN+rVV10 it's from the adsorbed complex to the saddle.", "eV": {"r²SCAN+rVV10": 0.16, "HSE06-D3(BJ)": 0.05, "rev-vdW-DF2": 0.0, "RPBE": 0.02, "ωB97M-V": 0.09}, "agreement": "The slab's 4 methods with dispersion span 0.16 eV, or 100% of r²SCAN+rVV10's value.", "zero_point_term_to_add_eV": {"r²SCAN+rVV10": -0.03}}, {"quantity": "adsorption energy", "definition": "The energy of the adsorbed complex less that of the reactants apart. It's negative where the gas binds. That state is a chemically bound adduct, with Ge109–O107 formed. Only places near the reacting sites were searched.", "eV": {"r²SCAN+rVV10": -2.9, "HSE06-D3(BJ)": -2.67, "rev-vdW-DF2": -2.25, "RPBE": -0.8, "ωB97M-V": -2.85}, "agreement": "The slab's 4 methods with dispersion agree on the sign, and span 0.65 eV, or 22% of r²SCAN+rVV10's value. RPBE, without dispersion, has the same sign as r²SCAN+rVV10.", "zero_point_term_to_add_eV": {"r²SCAN+rVV10": 0.06}}, {"quantity": "reaction energy", "definition": "The energy of the path's end less that of the reactants apart. It's negative where the step releases energy. The product is the minimum in which this path ends, and may not be the lowest.", "eV": {"r²SCAN+rVV10": -2.74, "HSE06-D3(BJ)": -2.62, "rev-vdW-DF2": -2.26, "RPBE": -1.13, "ωB97M-V": -2.76}, "agreement": "The slab's 4 methods with dispersion agree on the sign, and span 0.50 eV, or 18% of r²SCAN+rVV10's value. RPBE, without dispersion, has the same sign as r²SCAN+rVV10.", "zero_point_term_to_add_eV": {"r²SCAN+rVV10": 0.04}}, {"quantity": "reaction energy to the lowest product found", "definition": "The same equation's energy, to the lowest product of a separate search over sites and conformers, which a learned potential proposed and DFT relaxed. No path to that product was calculated. This case's series take this value. Its route or site: Ge goes to a bridging O of the same Hf atom. In it Hf99 is bonded to O96, O75, O105, O78, F112, O106 and Ge109; O106 is bonded to Ge109, Hf99 and Hf82; Ge109 is bonded to F113, O106, O102, F111, F112 and Hf99; F110 is bonded to Hf88. In that product the ligand is mainly on another metal atom than the reacting one.", "eV": {"r²SCAN+rVV10": -3.27, "HSE06-D3(BJ)": -3.07, "rev-vdW-DF2": -2.61, "RPBE": -1.17, "ωB97M-V": -3.23}, "agreement": "The slab's 4 methods with dispersion agree on the sign, and span 0.66 eV, or 20% of r²SCAN+rVV10's value. RPBE, without dispersion, has the same sign as r²SCAN+rVV10."}], "rate_constants": {"about": "log₁₀ of rates in s⁻¹ over one saddle at one site, by harmonic transition-state theory. Each takes its method's energies, and r²SCAN+rVV10's quantum vibrations of the atoms that the zero-point terms cover, with those under 50 cm⁻¹ raised to that. The spread is that of the methods with dispersion. It isn't the whole error, since tunnelling, other paths, anharmonic motion and the other atoms' entropy are left out. None is given where a barrier is too low for the theory, or from a molecule that the method binds by under 3kT. They haven't been checked against measurements, and aren't rates of growth or etching.", "tables": [{"of": "From the adsorbed complex over the saddle. The molecule can desorb instead, so this doesn't rank gases by how readily they react. That saddle is only a later part's, and an earlier one may lie higher.", "rates": [{"celsius": 150, "log10_per_second": {"r²SCAN+rVV10": 12.0, "HSE06-D3(BJ)": null, "rev-vdW-DF2": null, "RPBE": null, "ωB97M-V": null}}]}]}, "states": {"about": "All of these are r²SCAN+rVV10's, unless a key names another method. An atom's number is its place in the cell, and a bonded neighbour is any atom within about 1.3 times the sum of the covalent radii, which at a saddle can be a mere contact. Energies count from the surface before the step, with any arriving gas far away. An imaginary wavenumber is from DFT's curvature along a direction that the optimiser's model gave, so its size is a lower limit. A slab's gap and edges are those of the whole thin slab at its k-points, surface states and underside included, so they aren't the material's own. Where a molecule has no bound empty level, its LUMO is a state of its box. The dipole is the whole cell's, and is positive where its positive end is on top.", "in_order": [{"state": "the surface before the step", "is": "a minimum", "lengths_Å": {"O106–Hf99": 1.97}, "bonded_neighbours_Å": {"Hf99": "O106 1.97, O75 1.99, O96 2.11, O78 2.24, O102 2.25, O105 2.26", "O106": "Hf82 1.97, Hf99 1.97"}, "bader_charges_e": {"Hf99": 2.69, "O106": -1.25}, "gap_eV": {"r²SCAN+rVV10": 4.56, "HSE06-D3(BJ)": 5.67}, "band_edges_from_the_vacuum_eV": {"r²SCAN+rVV10": {"highest_filled": -6.86, "lowest_empty": -2.3}, "HSE06-D3(BJ)": {"highest_filled": -7.54, "lowest_empty": -1.87}}, "dipole_e_Å": 0.0}, {"state": "the arriving gas", "is": "a molecule of GeF₄", "lengths_Å": {"Ge109–F111": 1.69}, "bonded_neighbours_Å": {"Ge109": "F113 1.69, F111 1.69, F110 1.69, F112 1.69", "F111": "Ge109 1.69"}, "bader_charges_e": {"Ge109": 2.73, "F111": -0.68}, "homo_lumo_gap_eV": {"r²SCAN+rVV10": 8.29, "HSE06-D3(BJ)": 9.85}}, {"state": "the adsorbed complex", "is": "a minimum off the path, the lowest that was found with the gas whole, which may lie at another site", "energy_eV": -2.9, "lengths_Å": {"Ge109–F111": 1.87, "F111–Hf97": 2.13, "F112–Hf89": 2.13}, "bonded_neighbours_Å": {"Hf89": "O78 2.08, O80 2.10, O102 2.11, O87 2.12, O68 2.14, O94 2.19, F112 2.13", "Hf97": "O73 2.01, O76 2.06, O100 2.11, O103 2.16, O94 2.21, O107 2.32, F111 2.13, Ge109 2.80", "Ge109": "F113 1.70, F112 1.85, F111 1.87, F110 1.92, O107 1.86, O94 1.94, Hf97 2.80", "F111": "Ge109 1.87, Hf97 2.13", "F112": "Ge109 1.85, Hf89 2.13"}, "bader_charges_e": {"Hf89": 2.72, "Hf97": 2.73, "Ge109": 2.67, "F111": -0.73, "F112": -0.75, "sum over the atoms from the gas": -0.26}, "gap_eV": {"r²SCAN+rVV10": 4.56, "HSE06-D3(BJ)": 5.69}, "dipole_e_Å": -0.6, "other_bonds_since_the_reactants": "Hf89–F112, Hf91–F110, O94–Ge109, Hf97–Ge109, Hf97–F111 and O107–Ge109 formed"}, {"state": "the path's start", "is": "a minimum", "energy_eV": -2.79, "lengths_Å": {"F111–Hf99": 2.14, "Ge109–O106": 1.74, "Ge109–F111": 2.01, "O106–Hf99": 2.22}, "other_bonds_since_the_reactants": "Hf92–F112 formed"}, {"state": "the saddle", "is": "a saddle", "energy_eV": -2.73, "lengths_Å": {"F111–Hf99": 1.98, "Ge109–O106": 1.72, "Ge109–F111": 2.55, "O106–Hf99": 2.28}, "angles_deg": {"Ge109–F111–Hf99": 95, "O106–Hf99–F111": 71, "F111–Ge109–O106": 68, "Hf99–O106–Ge109": 114}, "imaginary_wavenumber_per_cm": 42, "bonded_neighbours_Å": {"Hf99": "F111 1.98, O96 2.10, O75 2.13, O78 2.17, O105 2.17, O102 2.25, O106 2.28", "O106": "Ge109 1.72, Hf82 2.14, Hf99 2.28", "Ge109": "F113 1.69, F110 1.73, F112 1.76, O106 1.72", "F111": "Hf99 1.98"}, "bader_charges_e": {"Hf99": 2.77, "O106": -1.28, "Ge109": 2.65, "F111": -0.74, "sum over the atoms from the gas": -0.23}, "gap_eV": {"r²SCAN+rVV10": 4.54, "HSE06-D3(BJ)": 5.64}, "dipole_e_Å": -0.45, "other_bonds_since_the_reactants": "Hf92–F112 formed"}, {"state": "the path's end", "is": "a minimum", "energy_eV": -2.74, "lengths_Å": {"F111–Hf99": 1.95, "Ge109–O106": 1.71, "Ge109–F111": 2.9, "O106–Hf99": 2.31}, "bonded_neighbours_Å": {"Hf99": "F111 1.95, O96 2.10, O75 2.15, O78 2.17, O105 2.17, O102 2.26, O106 2.31", "O106": "Ge109 1.71, Hf82 2.15, Hf99 2.31", "Ge109": "F113 1.69, F110 1.73, F112 1.76, O106 1.71", "F111": "Hf99 1.95"}, "bader_charges_e": {"Hf99": 2.77, "O106": -1.28, "Ge109": 2.64, "F111": -0.73, "sum over the atoms from the gas": -0.23}, "gap_eV": {"r²SCAN+rVV10": 4.48, "HSE06-D3(BJ)": 5.59}, "dipole_e_Å": -0.45, "other_bonds_since_the_reactants": "Hf92–F112 formed"}]}, "structures": {"about": "Positions in Å of the reacting groups and the atoms that hold them, with the vacuum along +z. The minima and saddles are r²SCAN+rVV10's. The slab is periodic in its plane, so two bonded atoms may be printed a cell apart.", "the path's start": "O75 -0.22 2.74 12.33; O78 -3.03 3.62 12.63; Hf82 1.52 1.70 13.17; Hf92 -1.81 -0.44 13.67; O96 0.10 5.11 13.89; Hf99 -1.29 3.53 13.91; O102 -2.37 1.60 13.98; O105 -2.34 5.39 14.31; O106 0.47 2.51 14.80; Ge109 -0.11 1.56 16.15; F110 1.22 0.42 16.17; F111 -1.53 2.98 15.96; F112 -1.28 0.25 15.87; F113 -0.08 1.97 17.79", "the saddle": "O75 -0.22 2.69 12.35; O78 -3.04 3.61 12.65; Hf82 1.52 1.70 13.16; Hf92 -1.82 -0.45 13.66; O96 0.10 5.10 13.88; Hf99 -1.32 3.54 13.96; O102 -2.37 1.56 14.01; O105 -2.35 5.43 14.28; O106 0.47 2.45 14.86; Ge109 0.06 1.35 16.11; F110 1.37 0.22 16.17; F111 -1.66 3.22 15.88; F112 -1.21 0.15 15.88; F113 -0.09 1.86 17.71", "the path's end": "O75 -0.22 2.67 12.36; O78 -3.04 3.60 12.66; Hf82 1.52 1.71 13.14; Hf92 -1.83 -0.46 13.65; O96 0.10 5.08 13.89; Hf99 -1.32 3.55 13.98; O102 -2.38 1.55 14.05; O105 -2.35 5.44 14.26; O106 0.47 2.40 14.89; Ge109 0.17 1.14 16.01; F110 1.47 -0.01 15.99; F111 -1.73 3.33 15.88; F112 -1.18 0.01 15.85; F113 0.05 1.61 17.63"}, "notes_on_the_results": {"doubts": ["The bond Ge109–O106 is already made at the path's start, so the reagent is chemically bound there. No saddle was located for that bond's forming."]}, "run_times": ["search for a molecule's low forms with the learned potential OrbMol-v2 (5 atoms): 12 s on 8 vCPUs (AMD EPYC).", "search for the step's paths with the learned potential PET-MAD and D3(BJ) (113 atoms): 4,187 s on 16 vCPUs (AMD EPYC).", "r²SCAN+rVV10 relaxation, with the learned potential PET-MAD choosing the steps, 9 runs (108 to 113 atoms): 38 to 130 s each on 16 vCPUs (AMD EPYC, Intel Xeon).", "r²SCAN+rVV10 single point, with a search for lower electronic states, 12 runs (108 to 113 atoms): 108 to 235 s each on 16 vCPUs (AMD EPYC, Intel Xeon).", "r²SCAN+rVV10 relaxation of a molecule in the DFT code, with the learned potential PET-MAD choosing the steps (5 atoms): 19 s on 8 vCPUs (AMD EPYC).", "r²SCAN+rVV10 single point of a molecule in the DFT code, with a search for lower electronic states (5 atoms): 18 s on 8 vCPUs (AMD EPYC).", "r²SCAN+rVV10 search for saddles and their ends in the DFT code, with the learned potential PET-MAD choosing the steps, 2 runs (113 atoms): 1,054 to 2,209 s each on 16 vCPUs (AMD EPYC, Intel Xeon).", "search for the lowest product with the learned potential PET-MAD and D3(BJ) (113 atoms): 539 s on 16 vCPUs (AMD EPYC).", "rev-vdW-DF2 single point, with a search for lower electronic states, 2 runs (108 to 113 atoms): 56 to 59 s each on 16 vCPUs (AMD EPYC).", "RPBE single point, with a search for lower electronic states, 2 runs (108 to 113 atoms): 41 to 49 s each on 16 vCPUs (AMD EPYC).", "HSE06-D3(BJ) single point, with a search for lower electronic states, 2 runs (108 to 113 atoms): 21 to 24 s each on one H100.", "ωB97M-V single point, with a search for lower electronic states (113 atoms): 49 s on one H100.", "rev-vdW-DF2 single point of a molecule in the DFT code, with a search for lower electronic states (5 atoms): 17 s on 8 vCPUs (AMD EPYC).", "RPBE single point of a molecule in the DFT code, with a search for lower electronic states (5 atoms): 12 s on 8 vCPUs (Intel Xeon).", "HSE06-D3(BJ) single point of a molecule in the DFT code, with a search for lower electronic states (5 atoms): 23 s on 8 vCPUs (AMD EPYC).", "ωB97M-V single point of a molecule in the DFT code, with a search for lower electronic states (5 atoms): 62 s on 8 vCPUs (AMD EPYC).", "ωB97M-V single point, with a search for lower electronic states (108 atoms): 42 s on one H200.", "rev-vdW-DF2 single points on 3 structures in the DFT code, with a search for lower electronic states (113 atoms): 274 s on 16 vCPUs (Intel Xeon 6975P-C).", "RPBE single points on 3 structures in the DFT code, with a search for lower electronic states (113 atoms): 299 s on 16 vCPUs (Intel Xeon).", "HSE06-D3(BJ) single points on 3 structures in the DFT code, with a search for lower electronic states (113 atoms): 71 s on one H100.", "ωB97M-V single points on 3 structures in the DFT code, with a search for lower electronic states (113 atoms): 150 s on one H100.", "r²SCAN+rVV10 force constants by finite differences in the DFT code, 4 runs (108 to 113 atoms): 394 to 2,529 s each on 16 vCPUs (AMD EPYC, Intel Xeon).", "r²SCAN+rVV10 force constants by finite differences in the DFT code (5 atoms): 146 s on 8 vCPUs (Intel Xeon)."]}